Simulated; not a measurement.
{"material": "amorphous SiO₂/largely crystalline HfO₂ with an oxide layer of 75% Ti and 25% Nb", "family": "dipole layers between amorphous silica and largely crystalline hafnia", "design": {"dopant": "Ti", "codopant": "Nb", "share": 25}, "added_cations_1e14_per_cm2": {"Nb": 1.81, "Ti": 5.44}, "method": "Learned potentials made this structure. NEP89 quenched the two films, and PET-MAD relaxed them, and then, with every mass set to 25 u, melted the middle of the stack at 5000 K, held it at 3200 K for 4.5 ps, cooled it to 1400 K in 9 ps and then to 100 K, and relaxed it. r²SCAN at 500 eV (PAW, Γ point, dipole correction) then relaxed it for up to 12 steps, towards 0.12 eV/Å. Atoms tagged 0 stayed where the potentials put them, and those tagged 2 moved as one body. The undoped stacks' and crystalline oxides' values were calculated beforehand in the DFT code, with the same PAW files. A threshold shift is the vacuum step of a blank, which is the same stack with a layer of HfO₂, less this stack's.", "check_against_measurements": "This method missed its check: for six elements, differences between mean shifts were 0.32 V off, where 0.25 was allowed and predicting no change gives 0.44. That supports a large change's direction, and not its size. The other quantities are unchecked. No measured shift was compared for Nb. Measured with Ti alone, in other stacks: about +0.25 V for 1 nm of its oxide (Maeng et al., Applied Physics Letters 96, 082905, 2010).", "limits": "There is no silicon channel, gate metal or fixed charge, and the layer was put at the interface by hand. The potentials have no explicit long-range electrostatics. PET-MAD's energies favour large dipoles more than r²SCAN's do, so it probably exaggerates differences between layers. The slab's free faces can set its gap. The melt's height is fixed by an assumed volume for each oxide, which the added thickness mostly repeats.", "note": "This is one small glass. Its step scatters from glass to glass by 0.6 to 1.2 V, depending on the layer, so only the mean of many is a prediction. A state's shares are as the DFT code divides it among the atoms, and another division would give other shares.", "zero_of_the_shifts": "The blank only adds HfO₂ to HfO₂, which should shift nothing, yet its vacuum step lies 0.26 ± 0.05 V from that of the stack with no layer, for an unknown cause. So the zero of these shifts is unsure by about that much, and those from the blank were mostly more negative than the measured ones. This layer's mean shift is negative from the blank and positive from the stack with no layer, so the calculation doesn't show which way it moves a threshold.", "threshold_shift_of_all_cells_V": {"mean": -0.107, "standard_error": 0.066, "cells": 125, "mean_from_the_stack_with_no_layer": 0.155}, "r2SCAN": {"vacuum_step_hafnia_less_silica_eV": 0.42, "slab_gap_eV": 1.72, "highest_filled_state_shares": {"Si": 0.0, "O": 0.94, "Hf": 0.05, "Nb": 0.0, "Ti": 0.01}, "lowest_empty_state_shares": {"Si": 0.02, "O": 0.33, "Hf": 0.0, "Nb": 0.65, "Ti": 0.0}, "threshold_shift_V": -2.442, "largest_force_left_eV_per_angstrom": 0.1, "dopants": {"Nb": {"effective_coordination_number": 4.31, "oxygen_bond_angstrom": 1.889, "share_of_its_oxygens_on_Si": 0.56, "share_of_its_oxygens_on_Hf": 0.33}, "Ti": {"effective_coordination_number": 4.18, "oxygen_bond_angstrom": 1.868, "share_of_its_oxygens_on_Si": 0.17, "share_of_its_oxygens_on_Hf": 0.71}}, "Si_O_Si_bridges": 42, "oxygens_on_one_Si": 12, "O_O_bonds": 0}, "structure_from_the_learned_potentials": {"cell_angstrom": [10.5, 10.5, 29.0], "elements": "Si O O Si O O Si O O O O O O O O O O O Si Si O Si O O O O Si Si O O Si O O Si Si O Si O Si Si O O O O Si Si O O O O O O O Si Si O O O Si Si Si O O Si O O O Si O O O Si O Hf Hf O Hf O O O Hf O O Hf O O O O O O Hf Hf Hf O O O O Hf O Hf Hf O O Hf Hf O O Hf O Hf Hf O Hf O Hf O Hf O O O O O Hf O O Hf O O O Hf O O O O O O O O O O O Hf O Hf O Nb O O O O Nb O Ti O O O O O O Ti Ti O O O O Ti Ti O Ti", "tags": "1101100101110010011011110110010001000101000001111001001000110110100010101112221221122122211212112222111212211222211211112211221211212112212211121111111111111111111111111", "positions_angstrom": [[4.337, 9.867, 11.452], [3.522, 6.753, 9.685], [6.627, 9.704, 5.347], [10.209, 0.382, 11.168], [7.702, 3.185, 16.88], [6.718, 4.893, 7.541], [4.509, 2.993, 8.254], [5.882, 2.946, 9.126], [7.6, 8.615, 7.639], [0.578, 7.036, 9.871], [5.371, 6.032, 11.479], [7.218, 10.195, 9.744], [5.556, 5.339, 5.204], [1.045, 4.351, 5.865], [4.196, 9.866, 9.828], [8.348, 3.036, 8.204], [1.243, 9.675, 5.478], [7.446, 4.933, 9.999], [1.727, 6.13, 13.2], [0.204, 8.68, 6.255], [3.92, 8.316, 11.8], [7.223, 0.336, 11.287], [3.358, 0.553, 11.998], [8.966, 8.116, 9.706], [4.457, 6.346, 7.324], [7.169, 1.902, 11.627], [3.923, 6.79, 11.246], [7.862, 9.688, 6.424], [9.864, 2.401, 6.168], [0.239, 6.226, 12.484], [4.021, 10.445, 8.364], [7.293, 3.114, 5.756], [2.915, 6.08, 5.231], [0.618, 2.874, 9.814], [3.371, 5.82, 8.386], [4.822, 3.277, 6.675], [7.117, 3.914, 8.785], [0.462, 9.668, 10.364], [1.555, 5.878, 6.12], [6.803, 6.248, 10.781], [3.652, 4.265, 8.804], [3.831, 10.454, 5.243], [1.917, 5.953, 7.702], [3.85, 1.557, 8.453], [6.113, 4.17, 6.202], [2.133, 1.623, 12.17], [6.531, 7.542, 9.83], [8.159, 6.462, 11.673], [8.769, 10.399, 11.727], [1.891, 1.73, 6.096], [5.171, 9.845, 7.382], [10.37, 4.296, 10.331], [8.015, 0.734, 6.913], [0.844, 2.901, 6.601], [0.93, 0.815, 16.994], [9.223, 9.119, 5.746], [2.683, 10.059, 7.528], [0.941, 3.118, 8.214], [0.024, 8.499, 9.374], [7.497, 8.693, 9.23], [2.395, 0.167, 6.042], [2.787, 5.902, 11.999], [7.339, 6.122, 15.47], [8.362, 2.306, 6.734], [1.905, 2.544, 10.782], [4.749, 7.971, 5.325], [0.517, 7.113, 5.863], [4.431, 6.442, 5.709], [5.882, 10.11, 11.896], [0.293, 8.938, 7.862], [10.095, 1.636, 10.102], [5.069, 9.499, 5.783], [4.547, 9.279, 18.484], [6.565, 8.979, 19.503], [6.161, 1.987, 15.8], [3.754, 9.132, 21.977], [4.872, 7.384, 22.265], [6.236, 0.381, 23.738], [10.403, 7.419, 20.142], [3.753, 5.638, 21.977], [4.869, 0.383, 22.263], [0.108, 3.836, 20.034], [7.637, 7.368, 19.973], [7.535, 9.126, 23.366], [3.754, 2.135, 21.975], [4.964, 0.616, 20.19], [9.004, 5.63, 21.977], [6.281, 2.127, 21.779], [8.679, 0.377, 23.788], [0.425, 9.91, 17.648], [6.499, 1.994, 19.69], [2.286, 9.131, 23.37], [1.218, 5.919, 19.729], [3.43, 3.885, 23.789], [0.177, 2.045, 17.939], [2.643, 6.859, 16.603], [8.679, 3.875, 23.787], [4.869, 3.886, 22.263], [8.684, 7.379, 23.794], [7.532, 2.126, 23.364], [3.626, 3.722, 14.826], [5.241, 3.87, 20.078], [0.747, 0.774, 12.333], [2.284, 2.133, 23.365], [1.029, 5.66, 16.227], [0.988, 3.883, 23.739], [9.006, 9.126, 21.976], [0.777, 9.232, 19.53], [2.912, 2.566, 19.174], [10.123, 7.378, 22.269], [10.119, 3.878, 22.264], [1.035, 9.122, 21.786], [7.534, 5.628, 23.366], [10.33, 0.411, 20.213], [6.806, 5.605, 19.704], [3.436, 7.385, 23.796], [1.141, 1.98, 19.761], [4.888, 8.702, 14.428], [5.94, 0.107, 16.421], [7.45, 0.279, 19.448], [6.282, 9.125, 21.782], [6.242, 7.379, 23.739], [4.107, 3.839, 18.216], [0.508, 1.299, 15.49], [6.238, 3.882, 23.737], [2.284, 5.634, 23.369], [3.041, 5.406, 18.996], [1.031, 2.127, 21.781], [8.141, 5.563, 17.834], [9.341, 3.822, 18.076], [6.282, 5.628, 21.781], [4.531, 2.018, 14.704], [1.032, 5.627, 21.783], [0.319, 5.332, 18.062], [7.504, 1.174, 14.468], [3.43, 0.384, 23.788], [9.003, 2.126, 21.973], [2.56, 0.809, 17.17], [0.992, 7.378, 23.744], [0.988, 0.383, 23.739], [7.86, 3.656, 19.549], [3.972, 7.23, 18.379], [5.11, 7.246, 20.063], [10.12, 0.377, 22.264], [9.624, 2.941, 13.424], [3.844, 7.31, 15.025], [2.199, 7.749, 19.222], [2.08, 7.433, 14.054], [4.97, 7.557, 16.578], [2.314, 0.119, 19.693], [9.864, 6.006, 10.913], [5.577, 5.514, 18.062], [7.766, 2.5, 13.38], [5.246, 2.008, 18.036], [5.147, 3.896, 16.304], [4.28, 5.655, 14.342], [6.801, 3.617, 14.323], [2.617, 3.967, 16.503], [10.124, 7.006, 16.01], [8.378, 7.357, 16.376], [6.808, 4.845, 16.565], [2.194, 2.598, 13.476], [10.269, 3.96, 15.979], [7.173, 8.35, 17.584], [7.836, 8.628, 15.208], [6.193, 8.974, 15.916], [0.413, 2.904, 14.617], [1.562, 4.89, 14.252], [3.798, 0.501, 18.626]]}, "structure_after_r2SCAN": {"cell_angstrom": [10.5, 10.5, 29.0], "elements": "Si O O Si O O Si O O O O O O O O O O O Si Si O Si O O O O Si Si O O Si O O Si Si O Si O Si Si O O O O Si Si O O O O O O O Si Si O O O Si Si Si O O Si O O O Si O O O Si O Hf Hf O Hf O O O Hf O O Hf O O O O O O Hf Hf Hf O O O O Hf O Hf Hf O O Hf Hf O O Hf O Hf Hf O Hf O Hf O Hf O O O O O Hf O O Hf O O O Hf O O O O O O O O O O O Hf O Hf O Nb O O O O Nb O Ti O O O O O O Ti Ti O O O O Ti Ti O Ti", "tags": "1101100101110010011011110110010001000101000001111001001000110110100010101112221221122122211212112222111212211222211211112211221211212112212211121111111111111111111111111", "positions_angstrom": [[4.428, 9.839, 11.43], [3.556, 6.761, 9.666], [6.627, 9.704, 5.347], [10.289, 0.382, 11.17], [7.929, 3.066, 16.848], [6.718, 4.893, 7.541], [4.509, 2.993, 8.254], [5.881, 2.951, 9.12], [7.6, 8.615, 7.639], [0.64, 7.049, 9.896], [5.431, 6.003, 11.434], [7.303, 10.22, 9.723], [5.556, 5.339, 5.204], [1.045, 4.351, 5.865], [4.249, 9.846, 9.805], [8.348, 3.036, 8.204], [1.243, 9.675, 5.478], [7.478, 4.939, 9.971], [1.866, 6.094, 13.204], [0.204, 8.68, 6.255], [4.011, 8.293, 11.77], [7.313, 0.347, 11.271], [3.452, 0.524, 11.96], [9.017, 8.137, 9.702], [4.457, 6.346, 7.324], [7.276, 1.914, 11.578], [3.989, 6.77, 11.222], [7.862, 9.688, 6.424], [9.864, 2.401, 6.168], [0.351, 6.231, 12.51], [4.021, 10.445, 8.364], [7.293, 3.114, 5.756], [2.915, 6.08, 5.231], [0.68, 2.868, 9.829], [3.371, 5.82, 8.386], [4.822, 3.277, 6.675], [7.117, 3.914, 8.785], [0.533, 9.684, 10.338], [1.555, 5.878, 6.12], [6.878, 6.246, 10.782], [3.652, 4.265, 8.804], [3.831, 10.454, 5.243], [1.917, 5.953, 7.702], [3.85, 1.557, 8.453], [6.113, 4.17, 6.202], [2.239, 1.594, 12.141], [6.6, 7.556, 9.852], [8.237, 6.438, 11.672], [8.851, 10.391, 11.721], [1.891, 1.73, 6.096], [5.171, 9.845, 7.382], [10.466, 4.294, 10.36], [8.015, 0.734, 6.913], [0.844, 2.901, 6.601], [1.179, 0.697, 16.924], [9.223, 9.119, 5.746], [2.683, 10.059, 7.528], [0.941, 3.118, 8.214], [0.071, 8.499, 9.386], [7.55, 8.706, 9.236], [2.395, 0.167, 6.042], [2.857, 5.866, 11.948], [7.56, 6.04, 15.415], [8.362, 2.306, 6.734], [1.99, 2.517, 10.753], [4.749, 7.971, 5.325], [0.517, 7.113, 5.863], [4.431, 6.442, 5.709], [5.972, 10.102, 11.854], [0.293, 8.938, 7.862], [10.152, 1.639, 10.113], [5.069, 9.499, 5.783], [4.818, 9.163, 18.42], [6.821, 8.879, 19.445], [6.387, 1.886, 15.776], [4.039, 9.012, 21.911], [5.157, 7.264, 22.2], [6.522, 0.261, 23.672], [10.673, 7.299, 20.075], [4.038, 5.517, 21.911], [5.154, 0.262, 22.197], [0.381, 3.705, 19.966], [7.902, 7.272, 19.887], [7.82, 9.006, 23.3], [4.039, 2.015, 21.909], [5.238, 0.498, 20.114], [9.29, 5.51, 21.912], [6.566, 2.007, 21.714], [8.964, 0.256, 23.722], [0.668, 9.79, 17.575], [6.774, 1.875, 19.623], [2.572, 9.011, 23.304], [1.485, 5.804, 19.676], [3.715, 3.764, 23.724], [0.453, 1.928, 17.88], [2.895, 6.731, 16.543], [8.964, 3.755, 23.721], [5.154, 3.765, 22.197], [8.969, 7.258, 23.728], [7.817, 2.006, 23.298], [3.853, 3.621, 14.789], [5.498, 3.746, 19.995], [0.851, 0.754, 12.316], [2.569, 2.013, 23.3], [1.273, 5.55, 16.207], [1.273, 3.763, 23.673], [9.291, 9.006, 21.911], [1.042, 9.104, 19.469], [3.195, 2.407, 19.089], [10.408, 7.258, 22.203], [10.404, 3.758, 22.198], [1.32, 9.001, 21.72], [7.819, 5.507, 23.3], [10.61, 0.292, 20.139], [7.069, 5.515, 19.646], [3.721, 7.265, 23.73], [1.414, 1.849, 19.706], [5.171, 8.554, 14.329], [6.155, -0.016, 16.31], [7.724, 0.169, 19.37], [6.568, 9.004, 21.716], [6.527, 7.258, 23.674], [4.371, 3.718, 18.184], [0.734, 1.198, 15.426], [6.523, 3.761, 23.672], [2.569, 5.513, 23.303], [3.301, 5.283, 18.93], [1.316, 2.006, 21.716], [8.399, 5.448, 17.76], [9.601, 3.707, 18.044], [6.567, 5.508, 21.715], [4.78, 1.933, 14.64], [1.317, 5.507, 21.718], [0.554, 5.232, 18.023], [7.724, 1.109, 14.397], [3.715, 0.264, 23.722], [9.289, 2.006, 21.908], [2.812, 0.663, 17.085], [1.278, 7.258, 23.679], [1.273, 0.263, 23.673], [8.12, 3.544, 19.504], [4.233, 7.117, 18.315], [5.388, 7.126, 19.993], [10.405, 0.257, 22.198], [9.816, 2.898, 13.37], [4.07, 7.218, 14.961], [2.462, 7.627, 19.147], [2.293, 7.392, 14.022], [5.206, 7.461, 16.5], [2.579, -0.01, 19.614], [9.965, 5.998, 10.962], [5.841, 5.42, 17.999], [7.96, 2.467, 13.339], [5.529, 1.885, 17.95], [5.37, 3.807, 16.258], [4.454, 5.554, 14.265], [7.036, 3.576, 14.316], [2.816, 3.836, 16.433], [10.376, 6.888, 15.934], [8.631, 7.258, 16.305], [7.058, 4.742, 16.508], [2.374, 2.552, 13.439], [10.479, 3.851, 15.956], [7.426, 8.24, 17.502], [8.107, 8.524, 15.115], [6.454, 8.853, 15.828], [0.601, 2.823, 14.589], [1.697, 4.831, 14.204], [4.055, 0.379, 18.556]]}, "run_times": ["melt and quench of 2 cells with the learned potential PET-MAD, 64 runs (169 atoms): 2,472 to 5,498 s each on 4 vCPUs (AMD EPYC, Intel Xeon).", "r²SCAN relaxation, 127 runs (169 atoms): 113 to 826 s each on 16 vCPUs (AMD EPYC, Intel Xeon).", "HSE06 single point, 4 runs (169 atoms): 507 to 950 s each on 16 vCPUs (AMD EPYC, Intel Xeon)."]}